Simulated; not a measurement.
{"formula": "Ni8Ru", "space_group": "I4/mmm", "property": "plasma frequency and Fermi velocity", "method": {"name": "r²SCAN", "program": "The DFT code and BoltzTraP2 26.3.1", "known_error": "In our tests on 28 metals, its plasma frequencies missed the measured ones by 13% in the median and were mostly too high, most of all in the magnets Fe and FeSn, at 1.7 and 2.6 times the measured."}, "notes": ["BoltzTraP2 interpolated the bands from 210 irreducible k-points. The sums over the Fermi surface are at 300 K, without spin–orbit coupling. The plasma frequency is Drude's, unscreened. All electrons are taken to have one mean free path λ, which isn't calculated. Correlations that make electrons heavier are left out.", "These are the figures of the magnetic order that is given, and can change much with that order.", "The remaining notes are on the crystal's structure and ground state.", "r²SCAN can give a metal moments that are too large, or that the real one lacks, and can choose the wrong order."], "caution": "The crystal's structure or ground state is in some doubt; see the notes after the results.", "values": {"plasma_frequency_eV": 5.61, "rms_fermi_velocity_1e5_m_per_s": 4.19, "resistivity_times_mean_free_path_1e-16_ohm_m2": 8.16, "lowest_plasma_frequency_eV": 5.5, "highest_plasma_frequency_eV": 5.66, "resistivity_times_mean_free_path_along_best_axis_1e-16_ohm_m2": 8.12, "resistivity_times_mean_free_path_along_worst_axis_1e-16_ohm_m2": 8.24, "spin_polarisation_of_current_percent": 48}, "structure": {"cell": {"a": 7.476, "c": 3.541}, "sites": [["Ni", "8h", 0.3318, 0.3318, 0], ["Ni", "8i", 0.3356, 0, 0], ["Ru", "2a", 0, 0, 0]], "relaxed_in": "r²SCAN", "starting_structure": "a calculated one from the Alexandria database"}, "ground_state": {"method": "r²SCAN", "program": "dft", "energy_above_hull_meV_per_atom": 35, "magnetic_order": "ferromagnetic"}, "notes_on_the_results": {"notes": ["The plasma frequency is 5.66 eV in the ab plane and 5.50 along c, with a root mean square of 5.61.", "The resistivity times λ is 8.12 × 10⁻¹⁶ Ω m² in the ab plane and 8.24 along c, with a harmonic mean of 8.16.", "The mean plasma frequency is 4.83 eV for the majority spin and 2.86 eV for the minority spin, which add in squares. In these sums the two spins have 0.17 and 0.58 states per eV and atom, with root-mean-square velocities of 7.52 and 2.44 × 10⁵ m/s. With one relaxation time, the current's spin polarisation is 48%, in favour of the majority spin.", "The remaining notes are on the crystal's structure and ground state.", "The ground state leaves out spin–orbit coupling, which is strong on Ru, and can change or remove the moments, and with them the order and any gap."]}, "run_times": {"this_property": ["r²SCAN single point with band energies, 3 runs (9 atoms, 1,029 k-points, spin-polarised): from 16 s (bands at 110 k-points) to 31 s (bands at 320 k-points) on 16 vCPUs (AMD EPYC), summing to 68 s.", "BoltzTraP2, band interpolation and Boltzmann transport, 2 runs (9 atoms): 31 s (18 bands, 110 irreducible k-points) and 31 s (20 bands, 210 irreducible k-points) on 4 vCPUs (AMD EPYC).", "Together these used 22 vCPU-minutes."]}}